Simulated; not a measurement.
{"material": "amorphous SiO₂/largely crystalline HfO₂ with an oxide layer of 75% Al and 25% Ga", "family": "dipole layers between amorphous silica and largely crystalline hafnia", "design": {"dopant": "Ga", "codopant": "Al", "share": 75}, "added_cations_1e14_per_cm2": {"Al": 5.44, "Ga": 1.81}, "method": "Learned potentials made this structure. NEP89 quenched the two films, and PET-MAD relaxed them, and then, with every mass set to 25 u, melted the middle of the stack at 5000 K, held it at 3200 K for 4.5 ps, cooled it to 1400 K in 9 ps and then to 100 K, and relaxed it. r²SCAN at 500 eV (PAW, Γ point, dipole correction) then relaxed it for up to 12 steps, towards 0.12 eV/Å. Atoms tagged 0 stayed where the potentials put them, and those tagged 2 moved as one body. The undoped stacks' and crystalline oxides' values were calculated beforehand in the DFT code, with the same PAW files. A threshold shift is the vacuum step of a blank, which is the same stack with a layer of HfO₂, less this stack's.", "check_against_measurements": "This method missed its check: for six elements, differences between mean shifts were 0.32 V off, where 0.25 was allowed and predicting no change gives 0.44. That supports a large change's direction, and not its size. The other quantities are unchecked. Measured with Al alone, in other stacks: +40 mV for each 10¹⁴/cm² (Suarez-Segovia et al., IEEE Electron Device Letters), and +0.12 V for 0.56 nm of its oxide (Zheng et al., IEEE Transactions on Electron Devices, 2022). No measured shift was compared for Ga.", "limits": "There is no silicon channel, gate metal or fixed charge, and the layer was put at the interface by hand. The potentials have no explicit long-range electrostatics. PET-MAD's energies favour large dipoles more than r²SCAN's do, so it probably exaggerates differences between layers. The slab's free faces can set its gap. The melt's height is fixed by an assumed volume for each oxide, which the added thickness mostly repeats.", "note": "This is one small glass. Its step scatters from glass to glass by 0.6 to 1.2 V, depending on the layer, so only the mean of many is a prediction. A state's shares are as the DFT code divides it among the atoms, and another division would give other shares.", "zero_of_the_shifts": "The blank only adds HfO₂ to HfO₂, which should shift nothing, yet its vacuum step lies 0.26 ± 0.05 V from that of the stack with no layer, for an unknown cause. So the zero of these shifts is unsure by about that much, and those from the blank were mostly more negative than the measured ones.", "threshold_shift_of_all_cells_V": {"mean": 0.193, "standard_error": 0.076, "cells": 128, "mean_from_the_stack_with_no_layer": 0.458}, "r2SCAN": {"vacuum_step_hafnia_less_silica_eV": -1.565, "slab_gap_eV": 4.2, "highest_filled_state_shares": {"Si": 0.01, "O": 0.94, "Hf": 0.03, "Ga": 0.01, "Al": 0.01}, "lowest_empty_state_shares": {"Si": 0.0, "O": 0.4, "Hf": 0.6, "Ga": 0.0, "Al": 0.0}, "threshold_shift_V": -0.214, "largest_force_left_eV_per_angstrom": 0.065, "dopants": {"Al": {"effective_coordination_number": 4.32, "oxygen_bond_angstrom": 1.805, "share_of_its_oxygens_on_Si": 0.45, "share_of_its_oxygens_on_Hf": 0.5}, "Ga": {"effective_coordination_number": 3.9, "oxygen_bond_angstrom": 1.843, "share_of_its_oxygens_on_Si": 0.14, "share_of_its_oxygens_on_Hf": 0.71}}, "Si_O_Si_bridges": 42, "oxygens_on_one_Si": 12, "O_O_bonds": 0}, "structure_from_the_learned_potentials": {"cell_angstrom": [10.5, 10.5, 29.0], "elements": "Si O O Si O O O O O O O O O O Si O O O O Si O Si O Si O O O Si O O Si O Si Si O O O O O Si O O Si Si Si Si Si O O O O O O Si Si O O O Si Si Si Si O O O O O O Si Si O O O O O Hf O O Hf Hf O O O Hf Hf O Hf O Hf O O Hf O O O O O O O O O O Hf Hf O Hf O Hf Hf Hf O O Hf O O O O O O O O Hf O O O O O O Hf O O Hf O Hf Hf O Hf O Hf Hf Hf O O O Ga Al O Ga O Al O O Al Al O O O O Al O Al O O O", "tags": "01100000110010110111111101010010011001101110101111100110110000110000011012222112121222122211122222122121112111112111221112112121122211112221212211111111111111111111", "positions_angstrom": [[5.218, 5.362, 8.224], [3.613, 5.661, 13.459], [7.842, 3.953, 9.415], [4.324, 3.213, 6.336], [1.137, 1.319, 6.151], [6.629, 0.207, 6.354], [0.399, 10.289, 8.306], [4.559, 6.758, 7.666], [1.636, 5.1, 9.561], [1.694, 3.445, 13.003], [2.836, 3.386, 5.694], [2.194, 7.564, 6.881], [0.884, 7.889, 9.988], [7.838, 1.337, 8.471], [1.32, 3.478, 9.439], [9.747, 5.801, 10.303], [4.456, 1.588, 6.464], [9.304, 9.389, 10.218], [5.593, 6.709, 12.22], [8.799, 1.359, 12.402], [5.785, 5.965, 9.728], [4.535, 9.68, 9.619], [2.018, 8.435, 14.303], [5.148, 3.138, 11.624], [0.028, 6.51, 5.733], [8.258, 10.308, 12.427], [10.154, 7.907, 7.886], [0.823, 6.313, 10.436], [5.563, 3.87, 5.459], [4.366, 4.037, 7.758], [1.935, 4.181, 16.207], [4.326, 9.26, 6.513], [7.028, 4.199, 6.161], [9.285, 4.642, 9.256], [9.863, 8.364, 12.765], [3.38, 8.829, 8.878], [7.637, 2.713, 6.37], [5.55, 8.586, 10.23], [8.878, 9.238, 18.036], [1.472, 2.885, 6.43], [4.798, 1.833, 12.522], [7.675, 7.734, 11.279], [6.19, 7.21, 10.785], [0.607, 7.782, 6.563], [1.39, 2.1, 12.179], [0.201, 0.11, 6.684], [8.762, 8.909, 11.708], [5.974, 4.103, 12.794], [10.412, 1.482, 12.324], [5.924, 2.635, 10.282], [4.171, 7.769, 15.239], [1.792, 2.91, 8.022], [9.182, 0.542, 6.373], [5.249, 5.543, 13.246], [7.468, 2.394, 9.721], [9.522, 5.233, 7.783], [3.922, 0.142, 10.717], [3.927, 4.132, 11.33], [10.381, 8.952, 9.119], [7.81, 1.194, 6.869], [5.103, 0.162, 6.906], [3.623, 8.076, 7.452], [10.217, 3.341, 9.462], [2.357, 0.881, 12.651], [5.194, 0.178, 8.513], [0.514, 9.245, 5.849], [6.644, 5.122, 7.456], [0.252, 3.848, 5.957], [9.777, 5.136, 6.195], [3.888, 0.491, 12.282], [1.805, 2.503, 10.629], [8.309, 4.967, 5.474], [8.063, 3.825, 16.573], [5.394, 8.375, 21.716], [5.396, 5.656, 21.531], [1.898, 6.911, 23.113], [1.897, 5.657, 21.531], [1.762, 1.93, 18.17], [8.992, 5.651, 19.42], [5.392, 1.655, 23.105], [3.663, 1.608, 19.841], [3.643, 0.362, 23.47], [3.51, 9.57, 19.687], [7.144, 9.493, 22.002], [0.145, 4.248, 22.019], [1.892, 3.13, 21.723], [0.239, 8.26, 17.689], [7.141, 2.802, 23.539], [8.891, 1.655, 23.107], [8.894, 3.134, 21.726], [4.895, 1.65, 17.679], [1.944, 0.365, 19.393], [5.24, 6.872, 17.645], [7.143, 8.057, 23.535], [1.888, 0.407, 21.518], [8.898, 5.662, 21.538], [8.891, 0.408, 21.518], [1.896, 8.377, 21.715], [9.415, 1.44, 17.83], [0.142, 2.802, 23.541], [5.393, 0.404, 21.517], [5.311, 9.299, 18.034], [3.644, 4.245, 22.012], [5.314, 0.417, 19.342], [0.141, 4.588, 19.876], [5.443, 5.669, 19.407], [3.646, 8.059, 23.534], [1.91, 5.969, 19.405], [7.478, 3.789, 14.645], [3.452, 3.076, 18.439], [7.129, 6.909, 19.567], [3.582, 4.443, 19.932], [5.395, 6.909, 23.114], [5.236, 4.2, 18.023], [1.207, 10.035, 17.592], [0.718, 3.177, 15.943], [7.141, 0.361, 23.474], [3.648, 5.614, 23.486], [7.086, 9.658, 19.845], [7.148, 7.746, 16.06], [1.53, 6.104, 11.866], [3.645, 9.494, 21.998], [7.298, 4.385, 19.67], [1.921, 5.576, 15.429], [7.145, 5.614, 23.492], [2.086, 4.655, 17.822], [8.895, 8.38, 21.724], [0.132, 10.052, 19.927], [8.784, 0.322, 19.33], [5.395, 3.129, 21.72], [0.152, 5.615, 23.495], [1.891, 1.655, 23.106], [8.916, 6.542, 17.599], [6.742, 2.961, 17.67], [7.11, 8.235, 18.121], [0.167, 7.093, 19.392], [0.146, 9.496, 22.0], [0.14, 0.36, 23.475], [8.897, 6.912, 23.12], [0.429, 1.295, 16.581], [7.144, 4.248, 22.017], [3.644, 0.359, 15.544], [3.642, 2.803, 23.535], [0.149, 8.058, 23.534], [0.205, 8.994, 14.259], [5.586, 6.959, 15.886], [8.534, 5.445, 14.48], [8.741, 6.697, 15.717], [5.832, 5.597, 14.776], [2.559, 4.755, 12.266], [8.263, 2.302, 13.611], [10.209, 7.858, 15.739], [4.443, 1.827, 15.908], [3.884, 8.148, 18.468], [2.227, 7.585, 17.928], [4.357, 9.742, 13.145], [6.03, 2.587, 15.656], [7.052, 1.551, 19.114], [2.741, 6.823, 14.588], [8.272, 1.902, 10.989], [3.549, 9.403, 14.631], [3.311, 3.217, 16.202], [3.806, 6.899, 19.738], [0.081, 0.123, 15.059]]}, "structure_after_r2SCAN": {"cell_angstrom": [10.5, 10.5, 29.0], "elements": "Si O O Si O O O O O O O O O O Si O O O O Si O Si O Si O O O Si O O Si O Si Si O O O O O Si O O Si Si Si Si Si O O O O O O Si Si O O O Si Si Si Si O O O O O O Si Si O O O O O Hf O O Hf Hf O O O Hf Hf O Hf O Hf O O Hf O O O O O O O O O O Hf Hf O Hf O Hf Hf Hf O O Hf O O O O O O O O Hf O O O O O O Hf O O Hf O Hf Hf O Hf O Hf Hf Hf O O O Ga Al O Ga O Al O O Al Al O O O O Al O Al O O O", "tags": "01100000110010110111111101010010011001101110101111100110110000110000011012222112121222122211122222122121112111112111221112112121122211112221212211111111111111111111", "positions_angstrom": [[5.218, 5.362, 8.224], [3.481, 5.327, 12.972], [7.759, 3.919, 9.442], [4.324, 3.213, 6.336], [1.137, 1.319, 6.151], [6.629, 0.207, 6.354], [0.399, 10.289, 8.306], [4.559, 6.758, 7.666], [1.586, 4.813, 10.08], [1.414, 3.307, 12.664], [2.836, 3.386, 5.694], [2.194, 7.564, 6.881], [0.811, 7.804, 10.051], [7.838, 1.337, 8.471], [1.207, 3.244, 9.467], [9.667, 5.706, 10.338], [4.456, 1.588, 6.464], [9.223, 9.364, 10.121], [5.592, 6.576, 12.213], [8.653, 1.158, 12.391], [5.655, 5.893, 9.741], [4.508, 9.696, 9.612], [1.646, 8.19, 13.965], [5.022, 2.811, 11.477], [0.028, 6.51, 5.733], [8.023, 10.14, 12.279], [10.154, 7.907, 7.886], [0.652, 6.296, 10.66], [5.563, 3.87, 5.459], [4.366, 4.037, 7.758], [1.548, 3.809, 15.687], [4.326, 9.26, 6.513], [7.028, 4.199, 6.161], [9.201, 4.6, 9.228], [9.649, 8.125, 12.531], [3.38, 8.829, 8.878], [7.637, 2.713, 6.37], [5.432, 8.564, 10.296], [8.257, 8.904, 17.556], [1.472, 2.885, 6.43], [4.747, 1.576, 12.52], [7.587, 7.608, 11.026], [6.059, 7.146, 10.76], [0.607, 7.782, 6.563], [1.191, 1.84, 12.067], [0.201, 0.11, 6.684], [8.59, 8.793, 11.536], [5.846, 3.882, 12.494], [10.267, 1.151, 12.325], [5.886, 2.359, 10.187], [3.728, 7.321, 14.742], [1.792, 2.91, 8.022], [9.182, 0.542, 6.373], [5.1, 5.271, 12.998], [7.45, 2.329, 9.728], [9.522, 5.233, 7.783], [3.793, 0.189, 10.615], [3.732, 3.621, 11.028], [10.381, 8.952, 9.119], [7.81, 1.194, 6.869], [5.103, 0.162, 6.906], [3.623, 8.076, 7.452], [10.119, 3.284, 9.331], [2.246, 0.752, 12.638], [5.194, 0.178, 8.513], [0.514, 9.245, 5.849], [6.644, 5.122, 7.456], [0.252, 3.848, 5.957], [9.777, 5.136, 6.195], [3.743, 0.305, 12.216], [1.52, 2.035, 10.464], [8.309, 4.967, 5.474], [7.636, 3.666, 16.533], [4.815, 7.783, 21.255], [4.816, 5.064, 21.071], [1.318, 6.318, 22.653], [1.317, 5.065, 21.071], [1.158, 1.551, 17.833], [8.441, 5.082, 18.911], [4.813, 1.063, 22.644], [3.1, 1.09, 19.375], [3.063, -0.23, 23.009], [2.932, 9.058, 19.273], [6.564, 8.9, 21.541], [-0.435, 3.656, 21.558], [1.312, 2.538, 21.262], [-0.35, 7.898, 17.474], [6.561, 2.21, 23.078], [8.312, 1.063, 22.647], [8.314, 2.541, 21.266], [4.461, 1.23, 17.312], [1.392, -0.106, 18.95], [4.675, 6.419, 17.254], [6.564, 7.464, 23.075], [1.308, -0.186, 21.058], [8.319, 5.069, 21.077], [8.311, -0.184, 21.058], [1.317, 7.785, 21.254], [8.75, 1.137, 17.48], [-0.438, 2.209, 23.08], [4.813, -0.188, 21.057], [4.737, 8.811, 17.627], [3.064, 3.653, 21.551], [4.746, -0.088, 18.906], [-0.44, 4.008, 19.393], [4.866, 5.186, 18.981], [3.066, 7.466, 23.074], [1.347, 5.458, 18.96], [7.189, 3.525, 14.551], [2.924, 2.596, 17.978], [6.583, 6.342, 19.138], [2.987, 3.916, 19.488], [4.815, 6.316, 22.654], [4.723, 3.726, 17.636], [0.644, 9.685, 17.163], [0.28, 2.826, 15.501], [6.561, -0.232, 23.014], [3.068, 5.021, 23.026], [6.535, 9.116, 19.416], [6.603, 7.414, 15.676], [1.373, 6.097, 12.107], [3.066, 8.901, 21.537], [6.727, 3.808, 19.281], [1.637, 5.182, 14.888], [6.566, 5.022, 23.031], [1.634, 4.247, 17.321], [8.316, 7.787, 21.263], [-0.431, 9.404, 19.418], [8.198, -0.134, 18.912], [4.815, 2.537, 21.259], [-0.427, 5.022, 23.034], [1.311, 1.063, 22.646], [8.378, 6.315, 17.253], [6.323, 2.536, 17.47], [6.584, 7.757, 17.752], [-0.42, 6.524, 19.045], [-0.434, 8.903, 21.539], [-0.44, -0.232, 23.014], [8.318, 6.32, 22.659], [-0.169, 1.02, 16.266], [6.564, 3.655, 21.556], [3.389, -0.047, 15.216], [3.062, 2.21, 23.075], [-0.43, 7.466, 23.073], [-0.114, 8.737, 14.082], [5.065, 6.569, 15.531], [8.201, 5.165, 14.216], [8.26, 6.51, 15.36], [5.501, 5.153, 14.578], [2.386, 4.482, 11.814], [8.093, 2.028, 13.631], [9.767, 7.59, 15.468], [4.133, 1.456, 15.528], [3.315, 7.658, 18.064], [1.616, 7.174, 17.609], [4.11, 9.408, 12.869], [5.73, 2.245, 15.41], [6.483, 1.044, 18.869], [2.239, 6.462, 13.856], [8.257, 1.891, 11.015], [3.226, 9.005, 14.31], [2.882, 2.766, 15.758], [3.233, 6.391, 19.324], [-0.462, -0.13, 14.744]]}, "run_times": ["melt and quench of 2 cells with the learned potential PET-MAD, 64 runs (164 atoms): 2,020 to 6,448 s each on 4 vCPUs (AMD EPYC, Intel Xeon).", "r²SCAN relaxation, 128 runs (164 atoms): 102 to 666 s each on 16 vCPUs (AMD EPYC, Intel Xeon).", "HSE06 single point, 4 runs (164 atoms): 408 to 1,128 s each on 16 vCPUs (AMD EPYC, Intel Xeon)."]}